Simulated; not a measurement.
{"formula": "InMoO4", "space_group": "Cmmm", "property": "magnetic ordering temperature, exchange couplings and magnons", "method": {"name": "r²SCAN+U (U = 2.7 eV on Mo) fit to collinear orders' energies, with a classical Monte Carlo", "program": "The DFT code and UppASD 6.0.2", "known_error": "On oxides and fluorides with a U it was mostly too low, and came within a quarter of the measured ordering temperature for 7 of 9 in our first test but only 1 of 11 in a second, where it gave 0.1 to 2 times the measured one, and it was far too high for a ferromagnetic iodide."}, "notes": ["These values belong to the calculated collinear order, which may well not be the real one, and another order would have others.", "The couplings are from the energies of collinear orders, with the relaxed crystal held. 20 runs were made, in cells of up to 24 atoms. The k-meshes have 32 to 72 points.", "The Curie–Weiss temperature is much rougher than an ordering temperature, and can have the wrong sign where couplings compete.", "A coupling's neighbours are the number of such pairs that an atom of its first site has, on average.", "With the same couplings, quantum spins S would have mean-field and Curie–Weiss temperatures (S + 1)/S times as large as these classical ones.", "With a U the couplings and magnons may still be too strong. Classical spins order too low, which can hide that in the temperature.", "The remaining notes are on the crystal's structure and ground state.", "The gap in r²SCAN+U may be too narrow, but a U on Mo or W can also open a gap in a crystal that is really a metal.", "r²SCAN+U can choose the wrong magnetic order, or give one to a crystal that really has none.", "A U can give moments to a compound with one d electron that really has none, as it does the metal SrVO₃, and VO₂, whose ions really pair."], "caution": "The crystal's structure or ground state is in some doubt; see the notes after the results.", "values": {"curie_temperature_K": 12, "mean_field_temperature_K": 76, "curie_weiss_temperature_K": 76, "model_keeps_the_order": true, "magnon_bandwidth_meV": 100, "spin_wave_stiffness_meV_Å2": 15, "exchange_stiffness_pJ_per_m": 0.08, "mean_spins_with_what_they_induce_μB": {"Mo": 1.0}, "chief_couplings": [{"pair": "Mo–Mo", "distance_Å": 3.21, "neighbours": 2, "J_meV": 11.7}, {"pair": "Mo–Mo", "distance_Å": 4.75, "neighbours": 4, "J_meV": -0.31}, {"pair": "Mo–Mo", "distance_Å": 5.73, "neighbours": 8, "J_meV": 0.2}, {"pair": "Mo–Mo", "distance_Å": 6.42, "neighbours": 2, "J_meV": -2.1}, {"pair": "Mo–Mo", "distance_Å": 6.78, "neighbours": 2, "J_meV": 0.07}]}, "structure": {"cell": {"a": 6.645, "b": 6.782, "c": 3.209}, "sites": [["In", "2a", 0, 0, 0], ["Mo", "2c", 0.5, 0, 0.5], ["O", "4h", 0.2156, 0, 0.5], ["O", "4i", 0, 0.3165, 0]], "relaxed_in": "r²SCAN+U (U = 2.7 eV on Mo)", "starting_structure": "a calculated one from the Alexandria database"}, "ground_state": {"method": "r²SCAN+U", "program": "dft", "energy_above_hull_meV_per_atom": 8, "magnetic_order": "ferromagnetic", "kind_of_order_is_decided_in_this_method": false}, "notes_on_the_results": {"notes": ["They are fitted to E = −Σ J e·e over pairs of unit vectors, so a positive J favours parallel spins. There are 7 couplings, out to 7.4 Å, which take in those of longer bonds. Of the couplings, 2 are too small to tell from none, and taken as none. The fit misses the energies by 0.04 meV per spin, where those energies span 25 meV per spin.", "All of one atom's couplings add up to: Mo +19.7 meV.", "In the model this order is stable against every small turn, so no spiral, canting or other order lies lower.", "The magnons are from linear spin-wave theory without anisotropy. Their stiffness is the geometric mean of three principal values that run from 3.6 to 86 meV Å².", "The remaining notes are on the crystal's structure and ground state.", "The magnetic order is undecided, since the lowest states are too close to rank with confidence.", "The gap depends on the order: in r²SCAN+U and on the same k-points, another state, with opposed spins and no net moment, has a gap that is 0.22 eV wider.", "A U works against bonds between atoms of Mo or W, and favours moments in their place: in our tests with r²SCAN, it removed the pairs of MoO₂'s measured structure, and took the real La₂Mo₂O₇ from 9 to 67 meV per atom above the hull. Here such atoms have moments and lie near enough to bond, so those moments, the structure and any gap may be false, and the crystal may seem more stable than it is."]}, "run_times": {"this_property": ["r²SCAN+U single point, 20 runs (spin-polarised): from 6 s (12 atoms, 72 k-points) to 43 s (24 atoms, 32 k-points) on 4 vCPUs (AMD EPYC), summing to 6.0 min.", "UppASD, classical Heisenberg Monte Carlo temperature scan with the model's ground state and spin waves (1 spin and 9 couplings per cell, supercells of some thousands of spins): 19 s on 16 vCPUs (AMD EPYC).", "Together these used 29 vCPU-minutes."]}}